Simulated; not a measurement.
{"formula": "TiMn3P2", "space_group": "C2/m", "property": "relaxed structure and formation energy", "method": {"name": "r²SCAN", "program": "dft", "known_error": "On magnetic metals in our tests, it missed measured formation enthalpies by 0.08 eV per atom and volumes by 2% on average. Its competing phases and elements may have used any of our builds. Put on one zero, their energies agreed within 0.13 meV per atom in nine of ten, but about one magnetic run in fifty ended in another state."}, "notes": ["A learned potential took the relaxation's first steps, and DFT finished it. No distortion of lower symmetry was looked for, except any that an order of spins or orbitals brings, so the crystal may be unstable against one.", "The hull is built from a list of measured and predicted phases of these elements, in the same method. Most of those were relaxed by a learned potential and then loosely by DFT, which in a few left the potential's cell as it was.", "In our tests the cohesive energies of 22 transition metals missed by 0.4 eV per atom on average, and a compound carries its elements' errors in proportion.", "The states at the Fermi level are averaged over about 0.1 eV.", "A label such as Ti1 counts that element's sites, in the structure's order.", "Our list of phases has no other structure of this formula, so none was compared.", "r²SCAN can give a metal moments that are too large, or that the real one lacks, and can choose the wrong order."], "values": {"formation_energy_eV_per_atom": -0.641, "energy_above_hull_meV_per_atom": 165, "cohesive_energy_eV_per_atom": 4.17, "band_gap_eV": 0.0, "states_at_fermi_level_per_eV_per_atom": 0.44, "unenhanced_sommerfeld_coefficient_mJ_per_K2_per_mol_of_atoms": 1.03, "density_g_per_cm3": 5.88, "volume_Å3_per_atom": 12.93, "magnetic_order": "ferrimagnetic", "kind_of_order_is_decided_in_this_method": true, "net_moment_μB_per_formula_unit": 3.02, "dimensions_of_bonding": 3, "is_polar": false, "nearest_neighbours_Å": {"Mn–P": 2.2, "Ti–P": 2.62, "Ti–Mn": 2.77}, "neighbours": {"Ti1": "10 Mn (4 at 2.77, 2 at 3.02 and 4 at 3.34 Å), 6 P (4 at 2.79 and 2 at 3.06 Å) and 2 Ti at 3.45 Å [TiP₆ octahedron, angles 76 to 104°]", "Ti2": "6 P (2 at 2.62, 2 at 2.68 and 2 at 2.88 Å), 9 Mn at 2.86 to 3.15 Å and 2 Ti at 3.45 Å [TiP₆ trigonal prism]", "Mn1": "4 P (2 at 2.23 and 2 at 2.56 Å), 4 Mn at 2.46 Å and 4 Ti at 2.98 Å", "Mn2": "4 P (2 at 2.32 and 2 at 2.36 Å), 5 Mn (2 at 2.46, 1 at 2.52 and 2 at 2.59 Å) and 3 Ti (1 at 2.86, 1 at 3.02 and 1 at 3.13 Å)", "Mn3": "4 P (1 at 2.20, 1 at 2.25 and 2 at 2.29 Å), 5 Mn (1 at 2.52, 2 at 2.55 and 2 at 2.63 Å) and 3 Ti (2 at 3.04 and 1 at 3.15 Å) [MnP₄ tetrahedron, angles 98 to 115°]", "Mn4": "4 P (1 at 2.22, 1 at 2.31 and 2 at 2.36 Å), 3 Mn (1 at 2.62 and 2 at 2.71 Å) and 2 Ti at 2.97 Å [MnP₄ tetrahedron, angles 94 to 116°]", "Mn5": "4 P (2 at 2.35, 1 at 2.41 and 1 at 2.46 Å), 5 Mn (2 at 2.59, 1 at 2.62 and 2 at 2.63 Å) and 2 Ti at 2.77 Å", "P1": "6 Mn at 2.25 to 2.36 Å and 3 Ti (2 at 2.88 and 1 at 3.06 Å)", "P2": "7 Mn at 2.20 to 2.41 Å and 2 Ti at 2.62 Å", "P3": "5 Mn at 2.22 to 2.56 Å and 4 Ti (2 at 2.68 and 2 at 2.79 Å)"}, "lowest_mixture_of_other_formulas": [{"formula": "Mn2P", "space_group": "Pnma", "share_of_atoms": 0.5, "formation_energy_eV_per_atom": -0.553, "structure_is_by_analogy": true}, {"formula": "TiMnP", "space_group": "Pnma", "share_of_atoms": 0.5, "formation_energy_eV_per_atom": -1.059, "structure_is_by_analogy": true}], "energy_above_that_mixture_meV_per_atom": 165}, "structure": {"cell": {"a": 15.372, "b": 3.453, "c": 9.162, "beta": 106.81}, "sites": [["Ti", "2a", 0, 0, 0], ["Ti", "4i", 0.1472, 0, 0.692], ["Mn", "2d", 0, 0.5, 0.5], ["Mn", "4i", 0.0437, 0, 0.3436], ["Mn", "4i", 0.2143, 0, 0.3981], ["Mn", "4i", 0.3208, 0, 0.034], ["Mn", "4i", 0.3846, 0, 0.7976], ["P", "4i", 0.2058, 0, 0.1489], ["P", "4i", 0.3598, 0, 0.5256], ["P", "4i", 0.4561, 0, 0.2078]], "relaxed_in": "r²SCAN", "before_relaxation": {"source": "a guess, made by putting other elements into a known structure and scaling its cell", "space_group": "C2/m", "cell": {"a": 14.657, "b": 3.591, "c": 8.948, "beta": 105.95}, "sites": [["Ti", "2a", 0, 0, 0], ["Ti", "4i", 0.1522, 0, 0.6992], ["Mn", "2d", 0, 0.5, 0.5], ["Mn", "4i", 0.0398, 0, 0.3347], ["Mn", "4i", 0.2181, 0, 0.3925], ["Mn", "4i", 0.3214, 0, 0.0327], ["Mn", "4i", 0.3741, 0, 0.7922], ["P", "4i", 0.1979, 0, 0.1345], ["P", "4i", 0.3607, 0, 0.5396], ["P", "4i", 0.4628, 0, 0.2066]]}}, "notes_on_the_results": {"notes": ["Through its 6 P, Ti1 shares edges with 4 Ti and 10 Mn, and corners with 8 Ti (Ti–P–Ti 142 to 156°) and 12 Mn. Through its 6 P, Ti2 shares faces with 2 Ti, edges with 1 Ti and 11 Mn, and corners with 4 Ti (Ti–P–Ti 142 to 156°) and 14 Mn. Through its 4 P, each Mn shares edges with 3 to 5 Ti and 3 to 7 Mn, and corners with 3 to 6 Ti and 6 to 13 Mn (Mn–P–Mn 94 to 144°).", "The formation energy is relative to ω-Ti (lower in r²SCAN than its usual form), antiferromagnetic δ-Mn (lower in r²SCAN than its usual form) and black P (measured enthalpies usually start from red P or else from white P, which lies higher).", "The Mn₂P in the mixture lies 18 meV per atom below a measured form, which is in space group P-62m (COD 1539073)."]}, "run_times": {"relaxation_and_ground_state": ["The learned potential PET-OMat, first guess at the structure, which DFT may not use (18 atoms): 34 s on 4 vCPUs (AMD EPYC).", "r²SCAN single point (18 atoms, 60 k-points, spin-polarised): 2.9 min on 4 vCPUs (Intel Xeon).", "r²SCAN single point (18 atoms, 192 k-points, spin-polarised, light settings): 67 s on 16 vCPUs (Intel Xeon).", "r²SCAN relaxation, 4 runs (18 atoms, spin-polarised): from 32 s (192 k-points, 6 steps) to 4.6 min (192 k-points, 8 steps) on 16 vCPUs, summing to 6.8 min.", "r²SCAN single point, 86 runs: from 11 s to 2.8 min (both of those: 18 atoms, 240 k-points, spin-polarised, light settings) on 16 vCPUs, summing to 51 min.", "r²SCAN single point with band energies (18 atoms, 432 k-points, bands at 264 k-points, spin-polarised): 55 s on 16 vCPUs (AMD EPYC).", "Together these used 16 vCPU-hours."]}}